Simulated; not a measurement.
{"series": "Capture at the levels of Be_C–N_C in diamond", "what_changes": "the charge", "about": "These values are gathered from the members' own records, and the series may have further members that aren't given here. A pair of members is compared in the methods that have both. The methods disagree on it if two put it in opposite orders, each by more than any stated margin, and it's otherwise too close to tell if one is within that margin. Signs are counted likewise. A percentage is null where the mean size is within the margin. Agreement between methods doesn't show that they're right.", "quantities": [{"quantity": "the level above the valence band, in eV", "methods_and_checks": ["DFT, in supercells of 120 to 224 sites, with the screened hybrid HSE06, r²SCAN with 1/ε∞ of exact exchange (DD-r²SCAN), the middle-range hybrid HISS and plain r²SCAN. Each has its own band edges and its own curves, along the line between the two charges' minima. A small v is a vacancy. HSE06's levels passed their lab check, missing 55 measured ones, mostly in Si, Ge and GaN, by 0.13 eV on average (10% of the gap), while HISS's and r²SCAN's failed it. HSE06's differences within a host missed by 0.14 eV, nearly their own mean size, its only three in oxides were about 0.4 eV too shallow, and no gate oxide or silicon nitride was checked."], "members": [{"member": "(+1/0)", "note": "It's outside the gap in r²SCAN.", "HSE06": 0.2, "DD-r²SCAN": 0.32, "HISS": 0.35, "r²SCAN": -0.07}, {"member": "(0/-1)", "HSE06": 1.25, "DD-r²SCAN": 1.38, "HISS": 1.54, "r²SCAN": 0.88}], "agreement": {"margin": 0.03, "all methods": {"on_each_pair's_order": {"disagree": 0}}, "DD-r²SCAN against HSE06": {"on_each_member's_sign": {"agree": 2, "disagree": 0}, "on_each_pair's_order": {"disagree": 0}, "mean_difference": 0.125, "mean_absolute_difference_as_percent_of_the_mean_size": 17.2}, "HISS against HSE06": {"on_each_member's_sign": {"agree": 2, "disagree": 0}, "on_each_pair's_order": {"disagree": 0}, "mean_difference": 0.22, "mean_absolute_difference_as_percent_of_the_mean_size": 30.3, "mean_absolute_difference_in_changes_between_members_as_percent_of_their_mean_size": 13.3}, "r²SCAN against HSE06": {"on_each_pair's_order": {"disagree": 0}, "mean_difference": -0.32, "mean_absolute_difference_as_percent_of_the_mean_size": 44.1, "mean_absolute_difference_in_changes_between_members_as_percent_of_their_mean_size": 9.5}}}, {"quantity": "the mean of the two charges' relaxation energies, in eV", "methods_and_checks": ["DFT, in supercells of 120 to 224 sites, with the screened hybrid HSE06, r²SCAN with 1/ε∞ of exact exchange (DD-r²SCAN), the middle-range hybrid HISS and plain r²SCAN. Each has its own band edges and its own curves, along the line between the two charges' minima. A small v is a vacancy. These missed their lab check: 20 in HSE06, mostly in GaN, were too large by 0.17 eV on average (53% of their mean), as an offset and not a factor, though changes within a host were good to 28%."], "members": [{"member": "(+1/0)", "note": "r²SCAN's rests on an extended curve.", "HSE06": 0.28, "DD-r²SCAN": 0.29, "HISS": 0.37, "r²SCAN": 0.19}, {"member": "(0/-1)", "HSE06": 0.31, "DD-r²SCAN": 0.33, "HISS": 0.41, "r²SCAN": 0.22}], "agreement": {"margin": 0.03, "all methods": {"on_each_member's_sign": {"agree": 2, "disagree": 0}, "on_each_pair's_order": {"agree": 0, "disagree": 0}}, "DD-r²SCAN against HSE06": {"on_each_member's_sign": {"agree": 2, "disagree": 0}, "on_each_pair's_order": {"agree": 0, "disagree": 0}, "mean_difference": 0.015, "mean_absolute_difference_as_percent_of_the_mean_size": 5.1, "mean_absolute_difference_in_changes_between_members_as_percent_of_their_mean_size": null}, "HISS against HSE06": {"on_each_member's_sign": {"agree": 2, "disagree": 0}, "on_each_pair's_order": {"agree": 0, "disagree": 0}, "mean_difference": 0.095, "mean_absolute_difference_as_percent_of_the_mean_size": 32.2, "mean_absolute_difference_in_changes_between_members_as_percent_of_their_mean_size": null}, "r²SCAN against HSE06": {"on_each_member's_sign": {"agree": 2, "disagree": 0}, "on_each_pair's_order": {"agree": 0, "disagree": 0}, "mean_difference": -0.09, "mean_absolute_difference_as_percent_of_the_mean_size": 30.5, "mean_absolute_difference_in_changes_between_members_as_percent_of_their_mean_size": null}}}, {"quantity": "the classical barrier to capturing a hole, in eV, where the level is in the gap and the curves give one under 2.5", "methods_and_checks": ["DFT, in supercells of 120 to 224 sites, with the screened hybrid HSE06, r²SCAN with 1/ε∞ of exact exchange (DD-r²SCAN), the middle-range hybrid HISS and plain r²SCAN. Each has its own band edges and its own curves, along the line between the two charges' minima. A small v is a vacancy. These missed their lab check: half of 16 in HSE06 were 0.12 to 2.3 eV where the measured activation energy is under 0.09, so a high one doesn't show that the real capture is slow."], "members": [{"member": "(+1/0)", "note": "DD-r²SCAN's rests on an extended curve.", "HSE06": 0.0, "DD-r²SCAN": 0.0, "HISS": 0.0}, {"member": "(0/-1)", "note": "HSE06's, DD-r²SCAN's, HISS's and r²SCAN's rest on an extended curve."}]}]}